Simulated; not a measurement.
{"subject": "Diffusion of one Ru adatom on W(110) with Au in a quarter of its top layer", "series": ["Adatoms on W(110) with Au in a quarter of its top layer, in which the adatom changes", "Ru adatoms on W(110), with a solute in a quarter of its top layer, in which the solute changes"], "substrate": "The cell has Au₄W₆₀ and one adatom, in 10.95 × 10.95 Å at 109°, and is 22.2 Å high. It was cut from the bcc crystal (a = 3.162 Å in r²SCAN+rVV10), with close-packed rows along x, and its lowest 32 atoms are held. The added element's arrangement is a chosen model, p(2×2), and wasn't compared with others, such as mixed, clustered or misfitted ones. The clean slab was relaxed in each semilocal method, also from one random shake, which found nothing lower by over 0.02 eV. No other reconstruction was tried, whatever the real face does.", "method": {"r²SCAN+rVV10": "Plane-wave PAW in the DFT code, with a cutoff of 450 eV (the middle of a smooth one), 3 × 3 k-points centred on Γ, Gaussian smearing of 0.15 eV extrapolated to zero, and a dipole correction. Spin is collinear, with a free moment. Each site and saddle is converged to 0.03 eV/Å on DFT's own forces, and each saddle's DFT curvature along its path is negative or nearly zero, unless a doubt says otherwise. Forces had an SCF tolerance of 1e-6 eV an atom, which is looser than the default. Each energy had the default, and the program's search for lower electronic states.", "PBEsol": "Converged in the same way at its own lattice constant (-0.2%), with a cutoff of 420 eV. Its points began at r²SCAN+rVV10's, and it had no search of its own for other sites or paths.", "RPBE": "Converged in the same way at its own lattice constant (+1.1%), with a cutoff of 420 eV. Its points began at r²SCAN+rVV10's, and it had no search of its own for other sites or paths.", "search": "The learned potential PET-MAD-S v1.6.0 and then PET-OMat-S v1.0.0, corrected to this case's 42 r²SCAN+rVV10 points, proposed the structures. From 14 unlike places it found 2 sites and traced 5 paths between sites, and 5 exchanges with one surface atom, of which DFT followed the lowest if it came within about 0.6 eV of the hops. Every energy here is DFT's, but which sites a saddle joins, and the stability of each point in other directions, rest on that corrected potential.", "left_out": "The energies have no zero-point or thermal part, and no spin–orbit coupling. The cell is neutral, and the surface has no defects but those named."}, "known_errors": ["No measurement on a strained, capped, alloyed or partly covered metal was compared. Against 87 measured barriers on flat faces, mostly of metals, r²SCAN+rVV10's median error is 26% (0.08 eV), more often too high than too low, which misses our mark of 20%. Between cases that share an adatom or a substrate and differ by over 0.1 eV, it has the right order in 169 of 186 pairs, with a mean error of 47% of the mean difference. The measurements have errors too, and those of different laboratories sometimes differ severalfold. On the 67 that all three have, the median errors are 25% in r²SCAN+rVV10, 26% in PBEsol and 19% in RPBE.", "Against 26 measured adsorption energies of metal atoms, nearly all on metals, r²SCAN+rVV10's median error is 26% (0.53 eV; always guessing the measured median gives 15%), and it binds too strongly in 21. That misses our mark of 10%.", "A harder search from other starts, begun on another potential, was made for 24 random cases of this sort. It changed none of 31 barriers by over 0.03 eV, and 2 more had a value in only one of the searches. Rearranged structures are only met by chance, and it met one over 0.1 eV below the usual search's lowest in 1 of those cases. In one its lowest site was 1.6 eV (20%) higher.", "In 15 random cases on flat metals, two more layers with a finer k-mesh and more vacuum changed barriers by a mean of 0.01 eV (2% of their mean size) and at most 0.03 eV, and adsorption energies by a mean of 0.04 eV (1% or less of their mean size) and at most 0.14 eV. In 1 case the larger cell gave no barrier. In one more the two cells' lowest sites were unlike structures, 2.8 eV apart.", "In 11 random cases on flat metals, a wider cell changed barriers by a mean of 0.01 eV (3% of their mean size) and at most 0.07 eV, and adsorption energies by a mean of 0.04 eV (1% of their mean size) and at most 0.11 eV. In one more the two cells' lowest sites were unlike structures, 1.1 eV apart."], "meanings": "An adsorption energy is from the clean slab and the free atom, and is negative where the atom binds. A barrier for hopping is the highest saddle on the lowest route that was found from the adatom's lowest site to a copy of it, less that site's energy. A structure counts as rearranged, and not as a site, if an atom of the slab has left its place, or if the adatom lies over 2 Å below where it would touch the slab from above (by covalent radii). In an exchange the adatom takes a surface atom's place, and that atom becomes the adatom. Its barrier also counts from the lowest site.", "doubts": ["Some of these results are doubtful; see the notes after them."], "energies_eV": {"barrier for hopping, in the easiest direction": {"r²SCAN+rVV10": 1.783, "PBEsol": 1.741, "RPBE": 1.606}, "barrier for exchange with a surface atom": {"r²SCAN+rVV10": 0.903, "PBEsol": 0.899, "RPBE": 0.782}, "adsorption energy": {"r²SCAN+rVV10": -6.551, "PBEsol": -7.495, "RPBE": -6.082}, "adsorption energy in the rearranged structure": {"r²SCAN+rVV10": -7.677}}, "agreement_between_methods": ["The barrier for hopping spans 0.177 eV among these 3 methods, or 10% of their mean size.", "The adsorption energy spans 1.413 eV among these 3 methods, or 21% of their mean size.", "Of the easiest hop and exchange, exchange is lower in r²SCAN+rVV10, PBEsol and RPBE.", "They agree on the sign of each energy that more than one of them gives."], "rates_per_second": {"about": "At 25, 100, 250 and 400 °C, for crossing one copy of that saddle from the site that its barrier counts from, by transition-state theory with no tunnelling or recrossing. Every method takes r²SCAN+rVV10's prefactors, which treat the adatom alone, on a held slab, as a quantum harmonic oscillator. The prefactors haven't been checked against measurements, and an error of 0.1 eV in a barrier changes a rate 49-fold at 25 °C and 5.6-fold at 400 °C.", "hopping, in the easiest direction": {"prefactor": "3.0e12, 3.0e12, 3.0e12, 3.0e12 (from vibrations of 3.2, 3.7 and 7.2 THz at the site, and 4.5 and 6.3 THz across the saddle)", "r²SCAN+rVV10": "2.2e-18, 2.5e-12, 2.0e-5, 1.3e-1", "PBEsol": "1.1e-17, 9.2e-12, 5.1e-5, 2.8e-1", "RPBE": "2.2e-15, 6.1e-10, 1.0e-3, 2.8e0", "fastest_over_slowest": "9.8e2, 2.5e2, 51, 21"}, "exchange with a surface atom": {"prefactor": "3.0e12, 3.0e12, 3.0e12, 3.0e12 (assumed to be that for hopping in the easiest direction, so these rates may be tenfold off or more)", "r²SCAN+rVV10": "1.7e-3, 1.9e0, 6.0e3, 5.2e5", "PBEsol": "1.9e-3, 2.2e0, 6.5e3, 5.6e5", "RPBE": "1.8e-1, 8.3e1, 8.8e4, 4.2e6", "fastest_over_slowest": "1.1e2, 43, 15, 8.1"}}, "routes_in_r²SCAN+rVV10": {"barrier for hopping, in the easiest direction": "Routes of this height span the whole plane. On the corrected potential one of them has 2 moves, of 2.3 and 3.1 Å, and advances by (1.8, -5.2) Å.", "barrier for exchange with a surface atom": "On the corrected potential the Au atom that is pushed out ends 3.4 Å from where the adatom was."}, "sites_and_saddles_in_r²SCAN+rVV10": {"lowest site": {"place": "0.3 Å from a long bridge (the lattice's own site)", "nearest_neighbours_A": "2 W at 2.41, 1 W at 2.61", "height_over_the_clean_slab's_outermost_atom_A": 1.38, "most_displaced_atom_of_the_slab": "Au, by 0.34 Å", "adatom's_Bader_charge_e": -0.52, "adatom's_Hirshfeld_moment_muB": 0.0, "change_in_the_work_function_eV": -0.32, "atoms_around_the_adatom_A": "Ru 0.00 0.00 0.00; W -0.61 -1.52 -1.76; W 1.23 1.08 -1.77; W -1.58 1.12 -1.75; Au 2.13 -1.50 -1.04; W 0.30 -0.21 -3.92; Au -3.41 -1.57 -1.47; Au 0.34 3.74 -1.47"}, "saddle of the hop": {"energy_over_the_lowest_site_eV": 1.783, "nearest_neighbours_A": "1 W at 2.30, 1 W at 2.55", "height_over_the_clean_slab's_outermost_atom_A": 1.15, "most_displaced_atom_of_the_slab": "Au, by 1.31 Å, with its neighbours 1 W at 2.60, 1 W at 2.62, 1 W at 2.82, 1 W at 2.84 Å", "adatom's_Bader_charge_e": -0.36, "adatom's_Hirshfeld_moment_muB": 0.72, "cell's_moment_muB": 0.83, "change_in_the_work_function_eV": -0.22, "adatom's_rough_share_of_the_motion_along_the_path": 0.8, "atoms_around_the_adatom_A": "Ru 0.00 0.00 0.00; W -1.70 -0.08 -1.53; W 0.34 2.07 -1.44; Au 2.34 -0.08 -1.17; W -0.79 -2.60 -1.54; W 1.90 -2.77 -1.55; Au -3.82 0.56 -0.12; W 0.17 -1.31 -3.66; W -2.48 2.61 -1.51; W -0.71 1.26 -3.71"}, "saddle of the exchange": {"energy_over_the_lowest_site_eV": 0.903, "nearest_neighbours_A": "1 W at 2.41, 2 W at 2.50, 1 Au at 2.62", "height_over_the_clean_slab's_outermost_atom_A": 0.98, "most_displaced_atom_of_the_slab": "Au, by 1.72 Å, with its neighbours 1 Ru at 2.62, 1 W at 2.68, 2 W at 2.73 Å", "adatom's_Bader_charge_e": -0.52, "adatom's_Hirshfeld_moment_muB": 0.41, "cell's_moment_muB": 0.31, "change_in_the_work_function_eV": -0.16, "adatom's_rough_share_of_the_motion_along_the_path": 0.49, "atoms_around_the_adatom_A": "Ru 0.00 0.00 0.00; W -1.15 -1.62 -1.36; W 1.65 -1.29 -1.36; W -1.77 1.13 -1.36; Au 1.50 2.13 0.26; W -0.10 -0.14 -3.50; W 3.48 1.22 -1.38; W -0.01 3.69 -1.38"}, "end of the exchange": {"nearest_neighbours_A": "1 W at 2.57, 1 W at 2.66, 2 W at 2.67, 1 W at 2.69, 1 W at 2.70, 1 Au at 2.71, 2 W at 3.02", "height_over_the_clean_slab's_outermost_atom_A": -0.49, "most_displaced_atom_of_the_slab": "Au, by 2.28 Å, with its neighbours 1 W at 2.64, 1 Ru at 2.71, 2 W at 2.94 Å", "place": "in the place of the atom that it pushed out", "adatom's_Bader_charge_e": -0.64, "adatom's_Hirshfeld_moment_muB": 0.0, "change_in_the_work_function_eV": -0.22, "atoms_around_the_adatom_A": "Ru 0.00 0.00 0.00; W -0.88 -1.24 -2.07; W 0.98 1.39 -2.05; W -2.67 0.06 0.09; W 0.94 -2.50 0.09; W 2.69 0.07 0.12; W -0.83 2.56 0.12; Au 0.97 1.38 2.12; W -1.75 1.35 -2.05; W 1.86 -1.20 -2.05; W -1.80 -2.54 0.07; W 1.94 2.75 0.08"}, "other site 1": {"energy_over_the_lowest_site_eV": 0.226, "place": "0.2 Å from a long bridge (the lattice's own site)", "nearest_neighbours_A": "1 W at 2.36, 1 Au at 2.55, 2 W at 2.60", "height_over_the_clean_slab's_outermost_atom_A": 1.34, "most_displaced_atom_of_the_slab": "Au, by 0.64 Å", "adatom's_Bader_charge_e": -0.47, "adatom's_Hirshfeld_moment_muB": 0.0, "change_in_the_work_function_eV": -0.34, "atoms_around_the_adatom_A": "Ru 0.00 0.00 0.00; W -0.92 -1.30 -1.74; Au 1.36 1.92 -1.00; W -1.40 1.42 -1.67; W 1.80 -0.85 -1.67; W 0.11 0.15 -3.89; W -3.61 -1.17 -1.76; W 0.10 -3.79 -1.76"}, "rearranged structure": {"energy_over_the_lowest_site_eV": -1.126, "nearest_neighbours_A": "1 W at 2.58, 1 W at 2.63, 2 W at 2.64, 1 W at 2.69, 1 Au at 2.83, 1 W at 2.96", "height_over_the_clean_slab's_outermost_atom_A": -0.48, "most_displaced_atom_of_the_slab": "W, by 2.78 Å, with its neighbours 1 W at 2.59, 2 W at 2.68, 1 W at 2.69, 1 Au at 2.72, 1 W at 2.76, 1 Au at 2.83, 1 W at 3.05 Å", "adatom's_Bader_charge_e": -0.63, "adatom's_Hirshfeld_moment_muB": 0.0, "change_in_the_work_function_eV": -0.25, "atoms_around_the_adatom_A": "Ru 0.00 0.00 0.00; W 0.82 1.32 -2.06; W -1.05 -1.27 -2.05; W 2.64 0.02 0.13; W 0.77 -2.53 0.08; W -0.99 2.50 0.08; Au -2.81 0.05 0.33; W 1.71 -1.26 -2.06; W -1.90 1.33 -2.07; W 1.74 2.62 0.06; W -1.93 -2.61 0.06"}}, "clean_surface": {"work_function_eV": {"r²SCAN+rVV10": 5.06, "PBEsol": 5.01, "RPBE": 4.8}, "top_layer's_d_band_centre_from_the_Fermi_level_eV": {"r²SCAN+rVV10": {"Au": -4.18, "W": -0.02}}}, "free_atom": {"moment_muB": {"r²SCAN+rVV10": 4.0, "PBEsol": 4.0, "RPBE": 4.0}}, "notes_on_the_results": {"doubts": ["The search met a structure in which the atom has gone beneath the surface, or displaced or reacted with its atoms, and which is 1.13 eV lower in r²SCAN+rVV10. So any barriers are those of a metastable adatom, and the barrier to that structure, which wasn't calculated, may be lower."]}, "run_times": ["r²SCAN+rVV10 relaxation of a bulk metal in the DFT code (1 atoms): 9 s on 8 vCPUs (AMD EPYC).", "r²SCAN+rVV10 relaxation of a clean slab (64 atoms): 430 s on 16 vCPUs (AMD EPYC).", "search for sites and paths on the learned potential PET-MAD-S v1.6.0 (65 atoms): 1,259 s on 8 vCPUs (Intel Xeon).", "r²SCAN+rVV10 single points that steer the search in the DFT code, 11 runs (65 atoms): 199 to 512 s each on 16 vCPUs (AMD EPYC, AMD EPYC 9755, Intel Xeon, Intel Xeon 6975P-C).", "search for sites and paths on the learned potential PET-OMat-S v1.0.0, corrected to the DFT points so far (65 atoms): 321 s on 16 vCPUs (Intel Xeon).", "search for sites and paths on the learned potential PET-OMat-S v1.0.0, corrected to the DFT points so far, 2 runs (65 atoms): 227 to 622 s each on 8 vCPUs (AMD EPYC, Intel Xeon).", "r²SCAN+rVV10 points that settle a minimum, and its search for lower states, in the DFT code, 4 runs (65 atoms): 513 to 836 s each on 16 vCPUs (AMD EPYC, Intel Xeon, Intel Xeon 6975P-C).", "r²SCAN+rVV10 points that settle a saddle, and its search for lower states, in the DFT code, 2 runs (65 atoms): 1,189 to 2,498 s each on 16 vCPUs (AMD EPYC 9755, Intel Xeon).", "r²SCAN+rVV10 single point of a clean slab, with the search for lower states, in the DFT code (64 atoms): 1,358 s on 16 vCPUs (Intel Xeon).", "r²SCAN+rVV10 states of a free atom in the DFT code (1 atoms): 40 s on 8 vCPUs (AMD EPYC).", "r²SCAN+rVV10 single points for the adatom's vibrations in the DFT code, 2 runs (65 atoms): 437 to 792 s each on 16 vCPUs (Intel Xeon).", "PBEsol relaxation of a bulk metal in the DFT code (1 atoms): 8 s on 8 vCPUs (AMD EPYC).", "PBEsol relaxation of a clean slab, 2 runs (64 atoms): 31 to 326 s each on 16 vCPUs (Intel Xeon, Intel Xeon 6975P-C).", "PBEsol single point of a clean slab, with the search for lower states, in the DFT code (64 atoms): 904 s on 16 vCPUs (Intel Xeon).", "PBEsol states of a free atom in the DFT code (1 atoms): 14 s on 8 vCPUs (AMD EPYC).", "PBEsol points that settle a minimum, and its search for lower states, in the DFT code, 2 runs (65 atoms): 280 to 403 s each on 16 vCPUs (AMD EPYC, Intel Xeon 6975P-C).", "PBEsol points that settle a saddle, and its search for lower states, in the DFT code, 2 runs (65 atoms): 378 to 572 s each on 16 vCPUs (AMD EPYC).", "RPBE relaxation of a bulk metal in the DFT code (1 atoms): 7 s on 8 vCPUs (AMD EPYC).", "RPBE relaxation of a clean slab, 2 runs (64 atoms): 23 to 630 s each on 16 vCPUs (AMD EPYC, Intel Xeon Platinum 8488C).", "RPBE single point of a clean slab, with the search for lower states, in the DFT code (64 atoms): 346 s on 16 vCPUs (Intel Xeon 6975P-C).", "RPBE states of a free atom in the DFT code (1 atoms): 16 s on 8 vCPUs (AMD EPYC).", "RPBE points that settle a minimum, and its search for lower states, in the DFT code, 2 runs (65 atoms): 312 to 690 s each on 16 vCPUs (AMD EPYC, Intel Xeon).", "RPBE points that settle a saddle, and its search for lower states, in the DFT code, 2 runs (65 atoms): 856 to 1,450 s each on 16 vCPUs (Intel Xeon)."]}